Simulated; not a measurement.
{"material": "amorphous As₃₅Ge₃₄S₃₁", "family": "infrared chalcogenide glasses", "design": {"base": "S", "second": "Ge", "second_percent": 34, "third": "As", "third_percent": 35, "fourth": null, "fourth_percent": 0}, "nominal_atomic_percent": {"As": 35.0, "Ge": 34.0, "S": 31.0}, "method": "A learned potential (a NEP) cooled 6 melts of about 100 atoms (starting temperature 1200 K) at 0.7 K/ps, under 0.3 GPa, and another, PET-MAD, annealed them. r²SCAN+rVV10 then relaxed each glass's atoms and volume at 0 K. The melts were cooled under a load, which was chosen to bring six trial glasses near their measured densities. So fast a quench leaves more disorder than a real glass has, and the composition may really crystallise or unmix. The cells were relaxed in r²SCAN+rVV10 at one k-point, without spin, first by VASP and then more tightly by our DFT code, which moved a cell's atoms by up to 0.07 Å. The density, the neighbours, the spectrum and HSE06's levels are our DFT code's, of the cells as it left them. The moduli, the formation energy and any dielectric constant are VASP's, of the cells as VASP had left them. A cell counts as relaxed if no force is over 0.15 eV/Å. A learned potential proposes how the ions follow a strain or a field, and directions in which it slides are pinned. That can leave one cell's modulus a fifth too high. The moduli are Voigt's averages, an upper bound. Neighbours are counted within 0.4 Å of the sum of their covalent radii but not across four-membered rings, and their means are over the atoms. The mean bond length averages each kind of bond's median. The formation energy is from the elements' crystals and molecules, whose runs had their own cutoff and k-meshes, with no correction. The electrons' responses are plain r²SCAN's. The spectrum is our DFT code's, of independent electrons on a 2×2×2 mesh, with the empty bands raised by HSE06's shift. Tauc's line is fitted where α is 100,000 to 400,000 per cm. The index is at 1550 nm, from that spectrum alone. The index leaves out the defects' absorption, below the Tauc gap or under 0.25 eV in r²SCAN. From that cut up to the foot of the range of Tauc's fit, or to 0.2 eV above the cut if that is higher, ε₂ is capped by a curve of Tauc's form, (1 − cut/E)², which is scaled to meet the spectrum there, so that ε₂ falls to zero with no step. That shape is a choice. The index's standard error holds the cut and the cap still. A nearly gapless cell's index can be a fifth from the others'. In plain r²SCAN the mean gap of the cells is 0.45 eV at Γ, but 0.33 eV on the spectrum's mesh, so a gap at Γ can overstate a cell's band gap.", "check_against_measurements": {"summary": "Against measurements on chalcogenide films and glasses, this method's mean error, and its root-mean-square error in a change, were: density 3% low and 4% (32 cases, and 1 with no value); Young's modulus 14% low and 20% (32 cases); index 7% high and 11% (18 cases); dielectric constant κ 4% high and 24% (8 cases, and 2 with no value); Tauc gap 22% low and 29% (27 cases). Over amorphous materials of all sorts, they were 1% high and 2% for 50 bond lengths, and 1% high and 13% for 53 coordination numbers. Between like materials the Tauc gap did no better than predicting no change. There were too few cases to judge dielectric constant κ. No formation energy or thermal conductivity was compared. The check didn't have the cap on the spectrum, or our DFT code's relaxation, spectra and levels, so the errors with those are untested.", "properties": {"density": {"bar": "met", "least_change_taken_as_resolved": "10%"}, "Young's modulus": {"bar": "missed, with an error in a change of 20%, against a bar of 13% and 44% for predicting no change", "least_change_taken_as_resolved": "22%"}, "refractive index": {"bar": "missed, with an error in a change of 11%, against a bar of 3.5% and 22% for predicting no change", "least_change_taken_as_resolved": "13%"}, "mean bond length": {"bar": "missed, with an error in a change of 2.7% among films, against a bar of 2% and 22% for predicting no change", "least_change_taken_as_resolved": "4%"}, "mean coordination number": {"bar": "missed, with an error in a change of 13% (15% among films), against a bar of 10% and 69% for predicting no change", "least_change_taken_as_resolved": "17%"}}, "failed": {"Tauc gap, between like materials": "an error in a change of 29%, against a bar of 9% and 24% for predicting no change"}}, "density_g_per_cm3": {"mean": 4.12, "standard_error": 0.016, "cells": 6}, "youngs_modulus_gpa": null, "refractive_index": {"mean": 3.315, "standard_error": 0.048, "cells": 6}, "static_dielectric_constant": {"mean": 14.811, "standard_error": 1.01, "cells": 3}, "tauc_gap_ev": {"mean": 0.939, "standard_error": 0.07, "cells": 6}, "mean_coordination": {"mean": 3.037, "standard_error": 0.008, "cells": 6}, "mean_bond_length_angstrom": {"mean": 2.392, "standard_error": 0.003, "cells": 6}, "formation_energy_ev_per_atom": {"mean": -0.068, "standard_error": 0.005, "cells": 6}, "reuss_lower_bound_on_youngs_modulus_gpa": null, "neighbours": {"As": {"As": {"number": 1.514, "median_distance_angstrom": 2.482}, "Ge": {"number": 1.41, "median_distance_angstrom": 2.484}, "S": {"number": 0.148, "median_distance_angstrom": 2.262}}, "Ge": {"As": {"number": 1.451, "median_distance_angstrom": 2.484}, "Ge": {"number": 0.706, "median_distance_angstrom": 2.515}, "S": {"number": 1.73, "median_distance_angstrom": 2.261}}, "S": {"As": {"number": 0.167, "median_distance_angstrom": 2.262}, "Ge": {"number": 1.898, "median_distance_angstrom": 2.261}}}, "spectrum": {"note": "Near and below the gap it includes the defect states that so fast a quench leaves. There one cell's transition can dominate, and so coarse a mesh can exaggerate it. Points that those lowest transitions dominate are left out.", "photon_energy_ev": [0.9, 1.4, 1.9, 2.4, 2.9, 3.4, 3.9], "epsilon_2": [1.751, 2.41, 5.043, 6.616, 8.484, 9.71, 10.841]}, "each_cells_hse06_gap_between_levels_at_gamma_ev": [0.763, 0.471, 0.759, 0.947, 0.675, 0.785], "hse06_shift_of_the_spectrum_ev": 0.37, "each_cells_refractive_index": [3.428, 3.428, 3.348, 3.224, 3.319, 3.13], "notes_on_the_results": {"why_null": "Values of youngs_modulus_gpa and reuss_lower_bound_on_youngs_modulus_gpa that aren't known to be sound are left out.", "remarks": ["Cell 2 gave no response to a field. As VASP had left it, its ε∞ was very uneven or far too large, as a level in the gap can make it, and is left out.", "HSE06's highest filled and lowest empty levels at Γ may be a defect's.", "HSE06's shift is how much further apart it puts the six levels on each side of the gap, on average, than r²SCAN does.", "Tauc's line is fitted to the cells' mean r²SCAN spectrum of independent electrons, raised by HSE06's shift, where α is 100,000 to 400,000 cm⁻¹.", "The cells that have a spectrum have a mean density of 4.120 g/cm³.", "The index depends on the place and the shape of its cut. With a linear ramp from 0.2 eV below the cut to 0.2 eV above it, in place of the cap, it would be 3.414."]}, "run_times": ["melt and quench on a learned NEP in LAMMPS, and an anneal on PET-MAD-S 1.6, 6 runs (97 to 103 atoms): 953 to 1,072 s each on 4 vCPUs (Intel Xeon).", "r²SCAN+rVV10 relaxation in our DFT code, 6 runs (97 to 103 atoms): 48 to 70 s each on 8 vCPUs (AMD EPYC).", "r²SCAN optical spectrum and HSE06 levels in our DFT code, 6 runs (97 to 103 atoms): 76 to 224 s each on 16 vCPUs (AMD EPYC)."]}